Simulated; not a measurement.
{"material": "amorphous SiO₂/largely crystalline HfO₂ with an oxide layer of 75% Ba and 25% Eu", "family": "dipole layers between amorphous silica and largely crystalline hafnia", "design": {"dopant": "Eu", "codopant": "Ba", "share": 75}, "added_cations_1e14_per_cm2": {"Ba": 5.44, "Eu": 1.81}, "method": "Learned potentials made this structure. NEP89 quenched the two films, and PET-MAD relaxed them, and then, with every mass set to 25 u, melted the middle of the stack at 5000 K, held it at 3200 K for 4.5 ps, cooled it to 1400 K in 9 ps and then to 100 K, and relaxed it. r²SCAN in VASP at 420 eV (PAW, Γ point, dipole correction) then relaxed it for up to 12 steps, towards 0.12 eV/Å. Atoms tagged 0 stayed where the potentials put them, and those tagged 2 moved as one body. A threshold shift is the vacuum step of a blank, which is the same stack with a layer of HfO₂, less this stack's. The learned potential is poor for open 4f shells, so it melted Y in place of Eu, and only the DFT relaxation tells the two apart. There Eu is trivalent, with its 4f electrons held in the core, so their levels are left out of the gap. Our DFT code has no PAW file of Eu, Gd or Yb with 4f in the core, so VASP calculated these cells. The undoped ones are our DFT code's.", "check_against_measurements": "This method missed its check: for six elements, differences between mean shifts were 0.32 V off, where 0.25 was allowed and predicting no change gives 0.44. That supports a large change's direction, and not its size. The other quantities are unchecked. No measured shift was compared for Ba. No measured shift was compared for Eu.", "limits": "There is no silicon channel, gate metal or fixed charge, and the layer was put at the interface by hand. The potentials have no explicit long-range electrostatics. PET-MAD's energies favour large dipoles more than r²SCAN's do, so it probably exaggerates differences between layers. The slab's free faces can set its gap. The melt's height is fixed by an assumed volume for each oxide, which the added thickness mostly repeats.", "note": "This is one small glass. Its step scatters from glass to glass by 0.6 to 1.2 V, depending on the layer, so only the mean of many is a prediction. A state's shares are of its weight inside VASP's PAW spheres, and another division would give other shares.", "zero_of_the_shifts": "The blank only adds HfO₂ to HfO₂, which should shift nothing, yet its vacuum step lies 0.26 ± 0.05 V from that of the stack with no layer, for an unknown cause. So the zero of these shifts is unsure by about that much, and those from the blank were mostly more negative than the measured ones.", "threshold_shift_of_all_cells_V": {"mean": -1.198, "standard_error": 0.086, "cells": 127, "mean_from_the_stack_with_no_layer": -0.934}, "r2SCAN": {"vacuum_step_hafnia_less_silica_eV": 0.844, "slab_gap_eV": 2.695, "highest_filled_state_shares": {"O": 0.85, "Si": 0.0, "Hf": 0.04, "Eu": 0.07, "Ba": 0.04}, "lowest_empty_state_shares": {"O": 0.53, "Si": 0.38, "Hf": 0.0, "Eu": 0.07, "Ba": 0.02}, "threshold_shift_V": -2.471, "largest_force_left_eV_per_angstrom": 0.168, "dopants": {"Ba": {"effective_coordination_number": 5.13, "oxygen_bond_angstrom": 2.663, "share_of_its_oxygens_on_Si": 0.5, "share_of_its_oxygens_on_Hf": 0.5}, "Eu": {"effective_coordination_number": 4.52, "oxygen_bond_angstrom": 2.241, "share_of_its_oxygens_on_Si": 0.6, "share_of_its_oxygens_on_Hf": 0.4}}, "Si_O_Si_bridges": 44, "oxygens_on_one_Si": 8, "O_O_bonds": 0}, "structure_from_the_learned_potentials": {"cell_angstrom": [10.5, 10.5, 30.0], "elements": "O O O Si O Si Si Si O O O O O O Si O Si Si O O O O O O Si O Si O O Si Si Si O Si O O O Si Si O O O O O O O O Si O O O Si O Si O O O O O O Si O Si O Si O Si O Si O Si O O O O O O O Hf O O O O O O Hf Hf Hf O Hf O Hf O O Hf O O O O O O O O O O Hf O O Hf O O O O Hf O Hf Hf O O O O Hf O Hf O O Hf O O O Hf Hf O O Hf Hf Hf Hf O Hf Hf O O Hf O O Eu O O Ba Ba Ba O Eu O O Ba O Ba Ba O", "tags": "10100011111111100111100011000101010111110011101110101110000000100111000011211211212212221111122212121121122211221111222221211221111121222221222111111111111111111", "positions_angstrom": [[4.746, 4.866, 13.892], [4.009, 0.845, 5.932], [1.981, 3.14, 11.256], [4.506, 9.771, 6.046], [3.148, 3.468, 6.399], [2.521, 4.906, 6.995], [4.52, 6.002, 12.727], [8.847, 2.971, 9.43], [3.985, 7.224, 13.68], [9.074, 6.947, 12.693], [6.893, 0.847, 12.13], [7.445, 8.864, 11.984], [0.264, 6.389, 14.491], [7.752, 6.706, 10.366], [5.029, 3.23, 13.781], [4.399, 2.02, 8.292], [7.486, 9.611, 6.238], [4.635, 0.874, 9.48], [0.727, 2.349, 13.074], [3.249, 0.096, 9.719], [5.337, 9.603, 13.503], [7.993, 0.663, 6.097], [10.472, 0.589, 6.481], [8.596, 8.468, 5.824], [3.896, 8.876, 13.535], [5.796, 4.907, 9.804], [9.773, 7.464, 6.38], [3.448, 8.718, 5.335], [9.188, 4.302, 8.509], [2.256, 2.009, 12.499], [3.411, 1.947, 6.994], [8.409, 7.71, 11.437], [0.634, 7.739, 5.49], [0.396, 3.377, 11.807], [2.069, 1.305, 7.652], [2.03, 0.514, 11.898], [8.493, 4.798, 14.339], [6.88, 9.986, 13.059], [9.585, 5.68, 13.661], [7.476, 2.751, 10.274], [2.666, 6.396, 6.287], [0.243, 10.16, 8.877], [9.647, 8.343, 10.562], [3.381, 5.461, 11.721], [10.449, 4.796, 12.402], [9.349, 5.873, 6.307], [5.786, 10.243, 9.659], [2.525, 9.807, 10.909], [1.566, 8.632, 10.208], [8.902, 1.745, 8.375], [3.402, 8.913, 11.917], [9.834, 4.478, 7.02], [5.668, 6.639, 11.768], [6.454, 2.187, 11.394], [9.972, 2.884, 10.604], [1.863, 9.152, 7.176], [10.144, 7.732, 7.956], [6.03, 9.548, 5.465], [9.42, 3.087, 6.215], [0.948, 4.583, 7.169], [9.185, 1.55, 6.775], [3.348, 5.159, 8.353], [6.17, 6.378, 10.202], [7.209, 9.273, 7.801], [2.166, 7.961, 6.061], [3.602, 2.409, 13.276], [0.106, 8.619, 9.302], [4.968, 1.949, 10.655], [1.078, 0.036, 7.537], [4.611, 9.432, 7.644], [5.838, 8.989, 8.599], [5.655, 7.423, 8.987], [3.03, 4.372, 20.821], [6.1, 3.015, 18.765], [1.707, 4.309, 24.612], [6.316, 0.806, 20.895], [8.875, 9.87, 19.6], [4.146, 0.8, 24.662], [10.103, 0.773, 18.622], [8.895, 2.191, 19.623], [1.742, 2.562, 22.656], [1.143, 0.838, 17.134], [1.706, 0.809, 24.609], [6.958, 7.803, 24.613], [0.979, 0.795, 20.824], [5.583, 4.303, 23.139], [0.335, 4.306, 23.137], [8.252, 6.052, 24.237], [0.503, 4.264, 21.001], [7.095, 2.66, 20.413], [8.208, 4.572, 20.334], [1.851, 6.059, 20.488], [3.95, 4.048, 17.284], [4.148, 4.302, 24.663], [5.583, 0.801, 23.14], [9.396, 0.805, 24.665], [3.324, 2.41, 19.265], [1.744, 9.554, 22.655], [3.334, 9.697, 19.152], [9.399, 4.304, 24.662], [8.968, 0.72, 17.07], [0.529, 7.833, 20.98], [9.715, 2.557, 22.847], [3.796, 1.017, 16.601], [1.608, 3.514, 15.951], [8.25, 9.552, 24.238], [9.72, 9.557, 22.849], [4.467, 2.552, 22.849], [7.072, 9.431, 20.409], [3.872, 7.926, 17.158], [6.993, 6.054, 22.653], [9.718, 6.054, 22.843], [5.728, 6.019, 18.923], [4.402, 4.259, 19.226], [5.756, 7.818, 21.037], [9.746, 4.173, 19.105], [8.249, 2.554, 24.24], [4.468, 9.551, 22.847], [6.994, 9.548, 22.656], [6.958, 4.306, 24.609], [1.708, 7.803, 24.606], [2.59, 2.439, 17.25], [1.744, 6.051, 22.65], [9.747, 7.902, 19.08], [0.297, 6.027, 19.033], [4.468, 6.052, 22.846], [0.332, 0.807, 23.139], [0.745, 9.296, 18.706], [6.04, 9.154, 18.785], [5.746, 4.269, 21.038], [1.874, 9.393, 20.468], [1.837, 2.713, 20.552], [9.4, 7.802, 24.659], [0.776, 2.789, 18.761], [0.335, 7.803, 23.134], [5.586, 7.801, 23.14], [2.999, 6.051, 24.235], [2.998, 2.553, 24.238], [4.148, 7.801, 24.663], [6.874, 6.061, 20.562], [3.0, 9.55, 24.237], [6.992, 2.552, 22.657], [6.955, 0.802, 24.609], [4.413, 7.86, 19.054], [3.14, 5.997, 18.925], [5.762, 2.701, 15.051], [2.716, 9.773, 16.955], [9.082, 7.716, 17.309], [2.756, 9.314, 14.546], [9.835, 2.713, 15.533], [9.7, 9.132, 15.526], [6.677, 4.947, 16.474], [8.904, 4.21, 17.392], [3.883, 4.102, 10.038], [5.991, 3.303, 12.438], [8.203, 7.516, 20.303], [1.464, 7.032, 12.348], [7.746, 10.141, 14.363], [2.275, 5.889, 16.416], [6.296, 0.788, 16.92], [3.051, 7.733, 20.706]]}, "structure_after_r2SCAN": {"cell_angstrom": [10.5, 10.5, 30.0], "elements": "O O O Si O Si Si Si O O O O O O Si O Si Si O O O O O O Si O Si O O Si Si Si O Si O O O Si Si O O O O O O O O Si O O O Si O Si O O O O O O Si O Si O Si O Si O Si O Si O O O O O O O Hf O O O O O O Hf Hf Hf O Hf O Hf O O Hf O O O O O O O O O O Hf O O Hf O O O O Hf O Hf Hf O O O O Hf O Hf O O Hf O O O Hf Hf O O Hf Hf Hf Hf O Hf Hf O O Hf O O Eu O O Ba Ba Ba O Eu O O Ba O Ba Ba O", "tags": "10100011111111100111100011000101010111110011101110101110000000100111000011211211212212221111122212121121122211221111222221211221111121222221222111111111111111111", "positions_angstrom": [[4.794, 4.763, 13.867], [4.009, 0.845, 5.932], [2.109, 3.023, 11.205], [4.506, 9.771, 6.046], [3.148, 3.468, 6.399], [2.521, 4.906, 6.995], [4.698, 5.893, 12.675], [8.904, 2.973, 9.426], [4.517, 7.244, 13.534], [9.015, 6.806, 12.576], [7.074, 0.818, 11.97], [7.372, 8.744, 11.783], [0.164, 6.253, 14.405], [7.873, 6.68, 10.131], [5.06, 3.127, 13.781], [4.399, 2.02, 8.292], [7.486, 9.611, 6.238], [4.652, 0.88, 9.472], [0.752, 2.275, 12.961], [3.247, 0.141, 9.689], [5.446, 9.731, 13.385], [7.993, 0.663, 6.097], [10.472, 0.589, 6.481], [8.596, 8.468, 5.824], [4.114, 8.809, 13.322], [5.949, 4.846, 9.403], [9.773, 7.464, 6.38], [3.448, 8.718, 5.335], [9.188, 4.302, 8.509], [2.303, 1.899, 12.49], [3.411, 1.947, 6.994], [8.43, 7.622, 11.321], [0.634, 7.739, 5.49], [0.517, 3.32, 11.702], [2.069, 1.305, 7.652], [2.132, 0.376, 11.929], [8.526, 4.516, 14.042], [7.003, 9.943, 12.864], [9.592, 5.495, 13.464], [7.566, 2.837, 10.31], [2.666, 6.396, 6.287], [0.243, 10.16, 8.877], [9.709, 8.334, 10.58], [3.436, 5.491, 11.74], [10.587, 4.776, 12.222], [9.349, 5.873, 6.307], [5.787, 10.239, 9.643], [2.626, 9.738, 10.859], [1.624, 8.597, 10.167], [8.902, 1.745, 8.375], [3.663, 8.829, 11.687], [9.834, 4.478, 7.02], [5.888, 6.22, 11.605], [6.541, 2.178, 11.361], [10.114, 2.816, 10.486], [1.863, 9.152, 7.176], [10.144, 7.732, 7.956], [6.03, 9.548, 5.465], [9.42, 3.087, 6.215], [0.948, 4.583, 7.169], [9.185, 1.55, 6.775], [3.348, 5.159, 8.353], [6.312, 6.254, 10.002], [7.209, 9.273, 7.801], [2.166, 7.961, 6.061], [3.638, 2.328, 13.273], [0.144, 8.611, 9.311], [5.065, 1.943, 10.616], [1.078, 0.036, 7.537], [4.611, 9.432, 7.644], [5.838, 8.989, 8.599], [5.655, 7.423, 8.987], [2.587, 3.639, 20.576], [5.643, 2.323, 18.615], [1.267, 3.588, 24.371], [5.894, 0.096, 20.636], [8.437, 9.131, 19.388], [3.706, 0.079, 24.421], [9.653, 0.079, 18.47], [8.458, 1.504, 19.444], [1.302, 1.842, 22.414], [0.665, 0.079, 16.93], [1.266, 0.088, 24.367], [6.519, 7.083, 24.372], [0.51, 0.065, 20.551], [5.144, 3.582, 22.898], [-0.105, 3.585, 22.895], [7.812, 5.332, 23.995], [0.065, 3.539, 20.766], [6.658, 1.972, 20.242], [7.751, 3.891, 20.059], [1.418, 5.333, 20.292], [3.36, 3.331, 17.096], [3.709, 3.581, 24.422], [5.143, 0.081, 22.899], [8.956, 0.084, 24.423], [2.875, 1.663, 19.04], [1.304, 8.833, 22.413], [2.877, 8.974, 18.928], [8.959, 3.583, 24.421], [8.479, 0.072, 16.958], [0.063, 7.108, 20.744], [9.275, 1.836, 22.605], [3.355, 0.441, 16.339], [1.034, 2.794, 15.746], [7.81, 8.831, 23.997], [9.28, 8.836, 22.608], [4.027, 1.831, 22.608], [6.607, 8.711, 20.166], [3.416, 7.152, 16.951], [6.554, 5.334, 22.412], [9.278, 5.334, 22.602], [5.3, 5.313, 18.688], [3.954, 3.534, 18.975], [5.283, 7.102, 20.788], [9.315, 3.442, 18.917], [7.809, 1.833, 23.998], [4.028, 8.83, 22.605], [6.555, 8.828, 22.414], [6.518, 3.585, 24.368], [1.268, 7.082, 24.365], [2.035, 1.747, 17.037], [1.304, 5.33, 22.409], [9.291, 7.159, 18.93], [-0.121, 5.301, 18.82], [4.029, 5.331, 22.605], [-0.108, 0.087, 22.898], [0.267, 8.524, 18.457], [5.584, 8.428, 18.548], [5.3, 3.571, 20.817], [1.404, 8.662, 20.227], [1.415, 1.986, 20.33], [8.96, 7.081, 24.418], [0.338, 2.062, 18.557], [-0.105, 7.082, 22.893], [5.147, 7.08, 22.898], [2.559, 5.33, 23.994], [2.558, 1.833, 23.996], [3.708, 7.08, 24.422], [6.402, 5.346, 20.355], [2.56, 8.83, 23.996], [6.552, 1.832, 22.415], [6.515, 0.082, 24.368], [3.959, 7.136, 18.858], [2.736, 5.302, 18.772], [5.809, 2.543, 15.017], [2.372, 9.09, 16.708], [8.523, 6.876, 17.168], [2.802, 8.998, 14.188], [9.229, 2.05, 15.182], [9.339, 8.575, 15.603], [6.737, 5.011, 16.37], [8.558, 3.521, 17.161], [4.018, 4.111, 10.044], [6.02, 3.232, 12.43], [7.729, 6.803, 20.101], [1.57, 7.105, 12.526], [8.005, 10.037, 14.064], [1.646, 5.157, 16.447], [5.838, 0.527, 16.856], [2.578, 7.033, 20.493]]}, "run_times": ["melt and quench of 2 cells with the learned potential PET-MAD, 64 runs (161 atoms): 1,944 to 5,264 s each on 4 vCPUs (AMD EPYC, Intel Xeon).", "r²SCAN relaxation in VASP, 128 runs (161 atoms): 1,142 to 6,429 s each on 16 vCPUs (AMD EPYC, Intel Xeon).", "HSE06 single point in VASP, 4 runs (161 atoms): 1,401 to 2,580 s each on 16 vCPUs (AMD EPYC)."]}